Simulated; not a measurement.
{"formula": "Sr2V3O8", "space_group": "C2/m", "property": "surface energy and band edges", "of": {"face": "(1 0 0)", "termination": "Sr, with 4 O at 1.37 Å beneath it as cut"}, "method": {"name": "r²SCAN+U (U = 1 eV on V) on a slab, with HSE06 for the band edges that are marked so", "program": "dft", "known_error": "Magnets with a gap are untested, and on ten faces of other crystals ionisation energies were on average 0.8 eV too low in r²SCAN and 0.4 eV off in HSE06, and up to 1.7 and 1.1 too low. No slab in those tests had a U."}, "notes": ["The slab was started in the crystal's magnetic order, and no other was tried at the face.", "The moments are sizes, for each element's outermost atoms, however deep those lie. Each is within a sphere whose radius is about 0.4 of its atom's shortest bond, so a change in that bond at the face changes the value by that alone.", "The cut breaks 19.3 Sr–O (2.47 to 2.59 Å) bonds per nm², for the two new faces together.", "In the slab's middle, the orbitals that have a U started from the crystal's own filling. Near its faces they went on from a thinner slab's, which had started from that too. The free atoms were slightly shaken. The outer ions' other fillings weren't searched, and one may lie lower.", "The slab is bare and stoichiometric. A learned potential (PET-OMat) chose its cut and starting positions, from which r²SCAN+U relaxed it, with its middle held. A reconstruction may have been missed.", "The remaining notes are on the crystal's structure and ground state.", "r²SCAN+U can choose the wrong magnetic order, or give one to a crystal that really has none.", "A U can give moments to a compound with one d electron that really has none, as it does the metal SrVO₃, and VO₂, whose ions really pair."], "caution": "Some of these results are doubtful; see the notes after them.", "structure": {"cell": {"a": 11.706, "b": 6.298, "c": 4.934, "beta": 110.93}, "sites": [["Sr", "4i", 0.2774, 0, 0.8377], ["V", "2a", 0, 0, 0], ["V", "4h", 0, 0.2707, 0.5], ["O", "4i", 0.096, 0, 0.3867], ["O", "4i", 0.3999, 0, 0.5292], ["O", "8j", 0.0959, 0.2153, 0.8792]], "relaxed_in": "r²SCAN+U (U = 1 eV on V)", "starting_structure": "a guess, made by putting other elements into another crystal's structure, and relaxing or resizing it with learned potentials", "slab": {"atoms": 39, "thickness_A": 16.4, "surface_cell": {"a": 4.93, "b": 6.3, "gamma": 90.0}}}, "values": {"surface_energy_J_per_m2": 1.03, "ionisation_energy_eV": 1.68, "electron_affinity_eV": 0.52, "ionisation_energy_hse06_eV": 2.68, "electron_affinity_hse06_eV": 0.04, "tensile_surface_stress_averaged_over_directions_N_per_m": -0.2, "outer_atoms_move_out_from_slab_middle_A": {"Sr": -0.36}, "moment_within_spheres_of_topmost_atoms_μB": {"V": 0.8}, "their_moment_within_spheres_in_the_crystal_μB": {"V": 0.8}}, "ground_state": {"method": "r²SCAN+U", "program": "dft", "energy_above_hull_meV_per_atom": 71, "magnetic_order": "ferromagnetic", "kind_of_order_is_decided_in_this_method": false}, "notes_on_the_results": {"notes": ["The ionisation energy lies outside the usual range, so it may be wrong.", "In HSE06 the crystal and the slab may have their open shells in different states, so its band edges are less sure.", "The remaining notes are on the crystal's structure and ground state.", "The magnetic order is undecided, since the lowest states are too close to rank with confidence.", "The gap depends on the order: in r²SCAN+U and on the same k-points, another state, with opposed spins and no net moment, has a gap that is 0.06 eV wider."]}, "run_times": {"this_property": ["The learned potential PET-OMat, first guess at the structure, which DFT may not use (13 atoms): 9 s on 4 vCPUs (Intel Xeon).", "The learned potential PET-OMat, screening and relaxations of candidate slabs, 3 runs (at most 96 atoms): from 40 s (1 face) to 4.6 min (15 faces) on 16 vCPUs, summing to 6.1 min.", "r²SCAN+U relaxation in a fixed cell, 10 runs (spin-polarised): from 26 s (13 atoms, 100 k-points, 6 steps) to 3.7 min (78 atoms, 6 k-points, cell with vacuum, 7 steps) on 16 vCPUs (Intel Xeon), summing to 14 min.", "r²SCAN+U single point, 4 runs (spin-polarised): from 14 s (13 atoms, 100 k-points) to 50 s (26 atoms, 6 k-points, cell with vacuum) on 4 vCPUs, summing to 2.4 min.", "r²SCAN+U single point, 9 runs (spin-polarised): from 16 s (13 atoms, 210 k-points) to 2.7 min (78 atoms, 9 k-points, cell with vacuum) on 16 vCPUs, summing to 9.4 min.", "r²SCAN+U single point with band energies, 3 runs (spin-polarised, cell with vacuum): from 2.2 min (39 atoms, 20 k-points, bands at 29 k-points) to 8.0 min (39 atoms, 30 k-points, bands at 29 k-points) on 16 vCPUs (Intel Xeon), summing to 15 min.", "r²SCAN+U single point with band energies (13 atoms, 48 k-points, bands at 1 k-point, spin-polarised): 22 s on 4 vCPUs (Intel Xeon).", "HSE06 single point with band energies (13 atoms, 48 k-points, bands at 3 k-points, spin-polarised): 38 s on 16 vCPUs (AMD EPYC).", "HSE06 single point, 3 runs (spin-polarised, cell with vacuum): from 16 min (26 atoms, 12 k-points) to 68 min (52 atoms, 4 k-points) on 16 vCPUs (Intel Xeon), summing to 1.7 h.", "Together these used 40 vCPU-hours.", "These runs were for 3 cuts of its faces together."]}}